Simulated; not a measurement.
{"formula": "SrNb2O6", "space_group": "Pbam", "property": "refractive index and optical absorption", "method": {"name": "r²SCAN by independent particles, moved to HSE06's gap, without excitons, local fields, phonons or spin–orbit coupling", "program": "dft", "known_error": "In our tests on 54 crystals with direct gaps over 1.2 eV, it missed the refractive index measured below the gap by 3% on average, while Abbe numbers were about a quarter too high, and absorption near the edge was often only half the measured."}, "notes": ["The onsets share the error of HSE06's gap. In our tests on 35 oxides of early transition metals to which it gave over 4 eV, HSE06's gap was always wider than the measured one, mostly an edge of absorption, by 1.0 eV on average.", "The remaining notes are on the crystal's structure and ground state.", "In a wide-gap oxide of Ti, V, Nb, Ta, Mo or W, the gap in r²SCAN is typically 0 to 15% below the measured edge of absorption, by our tests."], "values": {"refractive_index_at_long_wavelengths": 2.13, "electronic_permittivity": 4.52, "refractive_index_at_589_nm": 2.19, "refractive_index_at_589_nm_by_polarisation": {"along a": 2.11, "along b": 2.17, "along c": 2.28}, "birefringence_at_long_wavelengths": 0.143, "birefringence_at_589_nm": 0.169, "abbe_number": 26, "onset_of_direct_absorption_at_1_per_μm_eV": 4.8, "onset_above_band_gap_eV": 0.68, "onset_of_direct_absorption_at_10_per_μm_eV": 5.06, "direct_absorption_at_589_nm_per_μm": 0, "efficiency_of_an_ideal_solar_cell_0.5_μm_thick_by_direct_absorption_percent": 0.0}, "structure": {"cell": {"a": 5.862, "b": 10.669, "c": 3.847}, "sites": [["Sr", "2a", 0, 0, 0], ["Nb", "4h", 0.0452, 0.3519, 0.5], ["O", "4g", 0.1023, 0.3606, 0], ["O", "4h", 0.1031, 0.8024, 0.5], ["O", "4h", 0.2102, 0.54, 0.5]], "relaxed_in": "r²SCAN", "starting_structure": "a guess, made by putting other elements into another crystal's structure, and relaxing or resizing it with learned potentials"}, "ground_state": {"method": "r²SCAN", "program": "dft", "energy_above_hull_meV_per_atom": 22, "magnetic_order": "none"}, "notes_on_the_results": {"notes": ["Every transition is moved up by 1.00 eV, which makes the least direct gap 4.58 eV, as in HSE06. The band gap in HSE06 is 4.12 eV, and without phonons nothing is absorbed between the two.", "The transition across r²SCAN's least direct gap, at Γ, is weak: its Kane energy 2|p|²/m is 0.06 eV, as a mean over polarisations (0.00 along a, 0.00 along b and 0.19 along c). The first transition at that point whose mean Kane energy is 1 eV or more lies 0.28 eV higher.", "Some polarisation reaches 1 per μm at 4.74 eV, and at 5.07 eV all of them do, a spread of 0.33 eV. By axis, it is first reached at 5.05 eV along a, 5.07 eV along b and 4.74 eV along c.", "Up to 12 eV, the mean ε₂, smoothed, has peaks of 9.2 at 6.5 eV and 5.5 at 10.2 eV.", "The remaining notes are on the crystal's structure and ground state.", "The crystal lies 22 meV per atom above another structure of this formula, a measured one (COD 1530911) in space group P2_1/c."]}, "run_times": {"this_property": ["HSE06 single point with band energies (18 atoms, 30 k-points, bands at 6 k-points): 28 s on 16 vCPUs (AMD EPYC).", "r²SCAN single point with independent-particle optics, 2 runs (18 atoms, 72 k-points): 25 s (1 k-point for the optics, 61 empty bands) and 4.8 min (83 empty bands) on 4 vCPUs (AMD EPYC).", "Together these used 28 vCPU-minutes."]}}